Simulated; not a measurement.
{"formula": "Ti4NbRh5", "space_group": "P4/mmm", "property": "magnetic moments under pressure", "method": {"name": "r²SCAN, from cells of slightly less and more volume with the shape and atoms relaxed, at 0 K", "program": "dft", "known_error": "In our tests of r²SCAN on three strongly magnetic metals, the net moment's fall with pressure was within 12% of the measured one in two of them, but three times too small in YFe₂, and in 29 crystals whose d ln m/d ln V was 1 or more, another meta-GGA found no magnetic order in half, and typically differed by a factor of two in the rest."}, "caution": "The crystal's structure or ground state is in some doubt; see the notes after the results.", "values": {"log_moment_slope_with_log_volume": 3.94, "hydrostatic_bulk_modulus_GPa": 207}, "structure": {"cell": {"a": 2.936, "c": 17.322}, "sites": [["Ti", "2g", 0, 0, 0.2045], ["Ti", "2g", 0, 0, 0.4009], ["Nb", "1a", 0, 0, 0], ["Rh", "1d", 0.5, 0.5, 0.5], ["Rh", "2h", 0.5, 0.5, 0.1145], ["Rh", "2h", 0.5, 0.5, 0.2981]], "relaxed_in": "r²SCAN", "starting_structure": "a calculated one from the Alexandria database"}, "ground_state": {"method": "r²SCAN", "program": "dft", "energy_above_hull_meV_per_atom": 37, "magnetic_order": "antiferromagnetic"}, "notes_on_the_results": {"notes": ["With 2% less and more volume (steps of 0.02 in ln V), and the shape and atoms relaxed, in the same magnetic order, the pressure changes by +4.32 and −3.95 GPa, which is a bulk modulus of 207 GPa. Each 1% of volume changes a by 0.35% and c by 0.29%.", "The integral of the spin density's size, which is 0.10 μB per atom, changes by −8.26% when squeezed and by +7.49% when stretched, so d ln m/d ln V is 3.94.", "The remaining notes are on the crystal's structure and ground state.", "Only some starts reach its moments, and DFT often gives such a metal moments that the real one lacks, so this one's may not be real."]}, "run_times": {"this_property": ["r²SCAN relaxation in a fixed cell, 5 runs (20 atoms, 288 k-points, spin-polarised): from 50 s (2 steps) to 1.7 min (4 steps) on 16 vCPUs, summing to 6.3 min."]}}